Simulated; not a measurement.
{"material": "amorphous Be₀.₆La₀.₄O₁.₀₃N₀.₁₁ on GaN", "family": "amorphous insulators on GaN and silicon carbide", "design": {"channel": "GaN", "host": "Be", "guest": "La", "share": 0.4, "nitrogen": 0.1}, "what": "one periodic stack of amorphous Be₀.₆La₀.₄O₁.₀₃N₀.₁₁ and GaN(0001), with two interfaces", "formula": "Be35Ga120La23H18N127O68", "method": "Quenched from the melt with the learned potential PET-MAD, and partly relaxed in r²SCAN with the channel's inner planes held. The barriers use this stack's line-up, HSE06 edges for the channel, and dielectric-dependent PBE0 edges for the vibrating glass. The channel is two mirrored halves, whose backs are capped with hydrogen and face each other across a gap.", "check_against_measurements": {"summary": "Barriers for holes were compared with 18 photoemission values from three groups, mostly of simple oxides on GaN. A change of insulator within one group's values was 0.63 eV off, against 1.03 eV for predicting no change, but among the metal oxides alone it was hardly better than predicting no change. Barriers for electrons failed the same check (1.6 eV off, no better than no change), and oxynitrides, the interface's own dipole and the other properties are unchecked.", "properties": {"barrier for holes": {"bar": "missed, with an error in a change of 0.63 eV, where 0.5 was allowed and predicting no change gives 1.03", "least_change_taken_as_resolved": "0.65 eV"}}, "failed": {"barrier for electrons": "an error in a change of 1.63 eV, against a bar of 0.50 and 1.60 for predicting no change"}}, "known_limit": "Against 12 measured cases on GaN and SiC, ten of this method's conduction edges were within about 0.8 eV, as often high as low. MgO's was about 3 eV too low, and that of an oxide of Al and Ti 1.5 eV too high. So a change in the barrier for electrons between insulators was no better than predicting none.", "caveats": ["By our own rule, a cell is partly crystallised if its cations' strongest Bragg peak is over half a perfect crystal's. Glassy ones have 0.15 to 0.4 of it, and some lie between.", "The hybrid's gaps of these glasses can miss those of real films by about 2 eV either way. Silica's is 9.9 eV against a measured 8.9 (Afanas'ev and Stesmans, 2000), and MgO's barriers on GaN are 2.3 eV for holes and 0.1 for electrons, against a measured 1.2 and 2.8 (Supardan and colleagues, 2019)."], "quench_ps": 13.8, "partly_crystallised": false, "strongest_bragg_peak_of_the_cations": 0.164, "barriers_ev": {"electrons": 1.64, "holes": 0.35}, "r2scan_gap_at_one_k_point_ev": 1.999, "largest_force_left_ev_angstrom": 0.087, "structure_from_learned_potential": {"lattice_angstrom": [[9.567, 5.524, 0.0], [-9.567, 5.524, 0.0], [0.0, 0.0, 46.213]], "sites_fractional": [["Ga", 0.0067, 0.5001, 0.606], ["Ga", 0.1662, 0.8313, 0.6037], ["Ga", 0.9989, 0.9917, 0.6073], ["Ga", 0.1682, 0.3318, 0.6059], ["Ga", 0.3346, 0.6676, 0.6051], ["Ga", 0.3306, 0.1617, 0.6073], ["Ga", 0.5023, 0.4967, 0.6108], ["Ga", 0.6631, 0.8317, 0.6075], ["Ga", 0.4928, 0.9943, 0.6039], ["Ga", 0.668, 0.3358, 0.608], ["Ga", 0.8378, 0.6661, 0.6083], ["Ga", 0.8339, 0.1651, 0.6078], ["N", 0.1681, 0.6657, 0.5915], ["N", 0.3295, 0.9985, 0.5908], ["N", 0.1637, 0.1626, 0.5936], ["N", 0.338, 0.4994, 0.5942], ["N", 0.5008, 0.8321, 0.5915], ["N", 0.4987, 0.3309, 0.5943], ["N", 0.6682, 0.664, 0.5952], ["N", 0.8331, 0.9973, 0.5943], ["N", 0.666, 0.166, 0.5943], ["N", 0.8374, 0.4995, 0.5941], ["N", 0.9987, 0.8297, 0.592], ["N", 0.9996, 0.3307, 0.593], ["Ga", 0.1669, 0.6665, 0.5499], ["Ga", 0.3328, 0.0004, 0.5497], ["Ga", 0.1662, 0.1655, 0.5511], ["Ga", 0.3349, 0.4999, 0.5513], ["Ga", 0.5004, 0.8331, 0.55], ["Ga", 0.4997, 0.3333, 0.5517], ["Ga", 0.6666, 0.6657, 0.5521], ["Ga", 0.8334, 0.9996, 0.5515], ["Ga", 0.6672, 0.1674, 0.5513], ["Ga", 0.8338, 0.5002, 0.5513], ["Ga", 0.9993, 0.8329, 0.5503], ["Ga", 0.9997, 0.3327, 0.5508], ["N", 0.0, 0.5, 0.5371], ["N", 0.1667, 0.8333, 0.5371], ["N", 0.0, 0.0, 0.5371], ["N", 0.1667, 0.3333, 0.5371], ["N", 0.3333, 0.6667, 0.5371], ["N", 0.3333, 0.1667, 0.5371], ["N", 0.5, 0.5, 0.5371], ["N", 0.6667, 0.8333, 0.5371], ["N", 0.5, 0.0, 0.5371], ["N", 0.6667, 0.3333, 0.5371], ["N", 0.8333, 0.6667, 0.5371], ["N", 0.8333, 0.1667, 0.5371], ["Ga", 0.0, 0.5, 0.4947], ["Ga", 0.1667, 0.8333, 0.4947], ["Ga", 0.0, 0.0, 0.4947], ["Ga", 0.1667, 0.3333, 0.4947], ["Ga", 0.3333, 0.6667, 0.4947], ["Ga", 0.3333, 0.1667, 0.4947], ["Ga", 0.5, 0.5, 0.4947], ["Ga", 0.6667, 0.8333, 0.4947], ["Ga", 0.5, 0.0, 0.4947], ["Ga", 0.6667, 0.3333, 0.4947], ["Ga", 0.8333, 0.6667, 0.4947], ["Ga", 0.8333, 0.1667, 0.4947], ["N", 0.1667, 0.6667, 0.4809], ["N", 0.3333, 1.0, 0.4809], ["N", 0.1667, 0.1667, 0.4809], ["N", 0.3333, 0.5, 0.4809], ["N", 0.5, 0.8333, 0.4809], ["N", 0.5, 0.3333, 0.4809], ["N", 0.6667, 0.6667, 0.4809], ["N", 0.8333, 1.0, 0.4809], ["N", 0.6667, 0.1667, 0.4809], ["N", 0.8333, 0.5, 0.4809], ["N", 0.0, 0.8333, 0.4809], ["N", 1.0, 0.3333, 0.4809], ["Ga", 0.1667, 0.6667, 0.4385], ["Ga", 0.3333, 1.0, 0.4385], ["Ga", 0.1667, 0.1667, 0.4385], ["Ga", 0.3333, 0.5, 0.4385], ["Ga", 0.5, 0.8333, 0.4385], ["Ga", 0.5, 0.3333, 0.4385], ["Ga", 0.6667, 0.6667, 0.4385], ["Ga", 0.8333, 1.0, 0.4385], ["Ga", 0.6667, 0.1667, 0.4385], ["Ga", 0.8333, 0.5, 0.4385], ["Ga", 0.0, 0.8333, 0.4385], ["Ga", 1.0, 0.3333, 0.4385], ["N", 0.0, 0.5, 0.4247], ["N", 0.1667, 0.8333, 0.4247], ["N", 0.0, 0.0, 0.4247], ["N", 0.1667, 0.3333, 0.4247], ["N", 0.3333, 0.6667, 0.4247], ["N", 0.3333, 0.1667, 0.4247], ["N", 0.5, 0.5, 0.4247], ["N", 0.6667, 0.8333, 0.4247], ["N", 0.5, 0.0, 0.4247], ["N", 0.6667, 0.3333, 0.4247], ["N", 0.8333, 0.6667, 0.4247], ["N", 0.8333, 0.1667, 0.4247], ["Ga", 0.0, 0.5, 0.3823], ["Ga", 0.1667, 0.8333, 0.3823], ["Ga", 0.0, 0.0, 0.3823], ["Ga", 0.1667, 0.3333, 0.3823], ["Ga", 0.3333, 0.6667, 0.3823], ["Ga", 0.3333, 0.1667, 0.3823], ["Ga", 0.5, 0.5, 0.3823], ["Ga", 0.6667, 0.8333, 0.3823], ["Ga", 0.5, 0.0, 0.3823], ["Ga", 0.6667, 0.3333, 0.3823], ["Ga", 0.8333, 0.6667, 0.3823], ["Ga", 0.8333, 0.1667, 0.3823], ["N", 0.1667, 0.6667, 0.3685], ["N", 0.3333, 1.0, 0.3685], ["N", 0.1667, 0.1667, 0.3685], ["N", 0.3333, 0.5, 0.3685], ["N", 0.5, 0.8333, 0.3685], ["N", 0.5, 0.3333, 0.3685], ["N", 0.6667, 0.6667, 0.3685], ["N", 0.8333, 1.0, 0.3685], ["N", 0.6667, 0.1667, 0.3685], ["N", 0.8333, 0.5, 0.3685], ["N", 0.0, 0.8333, 0.3685], ["N", 1.0, 0.3333, 0.3685], ["H", 0.3333, 1.0, 0.3464], ["H", 0.1667, 0.1667, 0.3464], ["H", 0.3333, 0.5, 0.3464], ["H", 0.5, 0.8333, 0.3464], ["H", 0.6667, 0.6667, 0.3464], ["H", 0.6667, 0.1667, 0.3464], ["H", 0.8333, 0.5, 0.3464], ["H", 0.0, 0.8333, 0.3464], ["H", 1.0, 0.3333, 0.3464], ["Ga", 0.9928, 0.4944, 0.0002], ["Ga", 0.1735, 0.8296, 0.0001], ["Ga", 0.001, 0.0037, 0.0005], ["Ga", 0.1784, 0.3541, 0.0005], ["Ga", 0.3203, 0.6442, 0.9969], ["Ga", 0.3296, 0.1658, 0.9997], ["Ga", 0.5035, 0.4917, 1.0], ["Ga", 0.6656, 0.8305, 0.9995], ["Ga", 0.5049, 0.0222, 0.9992], ["Ga", 0.649, 0.311, 0.0018], ["Ga", 0.834, 0.6701, 0.9984], ["Ga", 0.8321, 0.1567, 0.0005], ["N", 0.1624, 0.6584, 0.0137], ["N", 0.3299, 0.0005, 0.0142], ["N", 0.1655, 0.174, 0.0127], ["N", 0.3483, 0.5039, 0.0167], ["N", 0.4919, 0.833, 0.0084], ["N", 0.4939, 0.3264, 0.0159], ["N", 0.6663, 0.6639, 0.013], ["N", 0.8331, 0.9925, 0.0151], ["N", 0.6751, 0.1629, 0.0172], ["N", 0.8225, 0.4938, 0.0112], ["N", 0.0049, 0.8352, 0.0123], ["N", 0.9987, 0.3301, 0.0136], ["Ga", 0.1668, 0.6655, 0.0559], ["Ga", 0.3332, 0.0005, 0.0563], ["Ga", 0.167, 0.1683, 0.0557], ["Ga", 0.3356, 0.5008, 0.0573], ["Ga", 0.4982, 0.8331, 0.0542], ["Ga", 0.4988, 0.3329, 0.0571], ["Ga", 0.6661, 0.6659, 0.0557], ["Ga", 0.8333, 0.9993, 0.0567], ["Ga", 0.6678, 0.166, 0.0578], ["Ga", 0.8317, 0.4992, 0.0553], ["Ga", 0.0009, 0.8337, 0.0556], ["Ga", 0.9996, 0.3325, 0.056], ["N", 0.0, 0.5, 0.0701], ["N", 0.1667, 0.8333, 0.0701], ["N", 0.0, 0.0, 0.0701], ["N", 0.1667, 0.3333, 0.0701], ["N", 0.3333, 0.6667, 0.0701], ["N", 0.3333, 0.1667, 0.0701], ["N", 0.5, 0.5, 0.0701], ["N", 0.6667, 0.8333, 0.0701], ["N", 0.5, 0.0, 0.0701], ["N", 0.6667, 0.3333, 0.0701], ["N", 0.8333, 0.6667, 0.0701], ["N", 0.8333, 0.1667, 0.0701], ["Ga", 0.0, 0.5, 0.1124], ["Ga", 0.1667, 0.8333, 0.1124], ["Ga", 0.0, 0.0, 0.1124], ["Ga", 0.1667, 0.3333, 0.1124], ["Ga", 0.3333, 0.6667, 0.1124], ["Ga", 0.3333, 0.1667, 0.1124], ["Ga", 0.5, 0.5, 0.1124], ["Ga", 0.6667, 0.8333, 0.1124], ["Ga", 0.5, 0.0, 0.1124], ["Ga", 0.6667, 0.3333, 0.1124], ["Ga", 0.8333, 0.6667, 0.1124], ["Ga", 0.8333, 0.1667, 0.1124], ["N", 0.1667, 0.6667, 0.1263], ["N", 0.3333, 1.0, 0.1263], ["N", 0.1667, 0.1667, 0.1263], ["N", 0.3333, 0.5, 0.1263], ["N", 0.5, 0.8333, 0.1263], ["N", 0.5, 0.3333, 0.1263], ["N", 0.6667, 0.6667, 0.1263], ["N", 0.8333, 1.0, 0.1263], ["N", 0.6667, 0.1667, 0.1263], ["N", 0.8333, 0.5, 0.1263], ["N", 0.0, 0.8333, 0.1263], ["N", 1.0, 0.3333, 0.1263], ["Ga", 0.1667, 0.6667, 0.1686], ["Ga", 0.3333, 1.0, 0.1686], ["Ga", 0.1667, 0.1667, 0.1686], ["Ga", 0.3333, 0.5, 0.1686], ["Ga", 0.5, 0.8333, 0.1686], ["Ga", 0.5, 0.3333, 0.1686], ["Ga", 0.6667, 0.6667, 0.1686], ["Ga", 0.8333, 1.0, 0.1686], ["Ga", 0.6667, 0.1667, 0.1686], ["Ga", 0.8333, 0.5, 0.1686], ["Ga", 0.0, 0.8333, 0.1686], ["Ga", 1.0, 0.3333, 0.1686], ["N", 0.0, 0.5, 0.1825], ["N", 0.1667, 0.8333, 0.1825], ["N", 0.0, 0.0, 0.1825], ["N", 0.1667, 0.3333, 0.1825], ["N", 0.3333, 0.6667, 0.1825], ["N", 0.3333, 0.1667, 0.1825], ["N", 0.5, 0.5, 0.1825], ["N", 0.6667, 0.8333, 0.1825], ["N", 0.5, 0.0, 0.1825], ["N", 0.6667, 0.3333, 0.1825], ["N", 0.8333, 0.6667, 0.1825], ["N", 0.8333, 0.1667, 0.1825], ["Ga", 0.0, 0.5, 0.2248], ["Ga", 0.1667, 0.8333, 0.2248], ["Ga", 0.0, 0.0, 0.2248], ["Ga", 0.1667, 0.3333, 0.2248], ["Ga", 0.3333, 0.6667, 0.2248], ["Ga", 0.3333, 0.1667, 0.2248], ["Ga", 0.5, 0.5, 0.2248], ["Ga", 0.6667, 0.8333, 0.2248], ["Ga", 0.5, 0.0, 0.2248], ["Ga", 0.6667, 0.3333, 0.2248], ["Ga", 0.8333, 0.6667, 0.2248], ["Ga", 0.8333, 0.1667, 0.2248], ["N", 0.1667, 0.6667, 0.2387], ["N", 0.3333, 1.0, 0.2387], ["N", 0.1667, 0.1667, 0.2387], ["N", 0.3333, 0.5, 0.2387], ["N", 0.5, 0.8333, 0.2387], ["N", 0.5, 0.3333, 0.2387], ["N", 0.6667, 0.6667, 0.2387], ["N", 0.8333, 1.0, 0.2387], ["N", 0.6667, 0.1667, 0.2387], ["N", 0.8333, 0.5, 0.2387], ["N", 0.0, 0.8333, 0.2387], ["N", 1.0, 0.3333, 0.2387], ["H", 0.3333, 1.0, 0.2607], ["H", 0.1667, 0.1667, 0.2607], ["H", 0.3333, 0.5, 0.2607], ["H", 0.5, 0.8333, 0.2607], ["H", 0.6667, 0.6667, 0.2607], ["H", 0.6667, 0.1667, 0.2607], ["H", 0.8333, 0.5, 0.2607], ["H", 0.0, 0.8333, 0.2607], ["H", 1.0, 0.3333, 0.2607], ["Be", 0.4757, 0.7765, 0.7148], ["La", 0.206, 0.0618, 0.7439], ["Be", 0.2374, 0.6545, 0.8128], ["O", 0.4801, 0.9975, 0.8781], ["O", 0.4807, 0.5966, 0.9091], ["O", 0.4109, 0.3865, 0.7416], ["O", 0.4524, 0.9794, 0.6426], ["O", 0.9996, 0.7177, 0.8701], ["O", 0.9662, 0.9836, 0.8299], ["O", 0.4038, 0.7054, 0.8197], ["N", 0.3526, 0.2579, 0.8575], ["O", 0.1617, 0.3332, 0.6459], ["O", 0.8998, 0.1868, 0.8358], ["Be", 0.5746, 0.7035, 0.7538], ["Be", 0.5877, 0.4019, 0.6681], ["Be", 0.1398, 0.719, 0.8713], ["Be", 0.6535, 0.5714, 0.8452], ["O", 0.7614, 0.6686, 0.8213], ["O", 0.9496, 0.594, 0.7328], ["O", 0.9534, 0.0749, 0.881], ["La", 0.9787, 0.3184, 0.8798], ["O", 0.8805, 0.4858, 0.9035], ["Be", 0.0469, 0.5191, 0.8315], ["La", 0.6962, 0.8591, 0.8207], ["Be", 0.6929, 0.9684, 0.9476], ["O", 0.5164, 0.9378, 0.7108], ["O", 0.2112, 0.8281, 0.961], ["O", 0.8688, 0.9677, 0.7788], ["Be", 0.8552, 0.8555, 0.7557], ["O", 0.0475, 0.2933, 0.9321], ["O", 0.5284, 0.2926, 0.9192], ["O", 0.5105, 0.4399, 0.9608], ["O", 0.6423, 0.4458, 0.785], ["O", 0.3054, 0.1134, 0.6455], ["Be", 0.9571, 0.1465, 0.9482], ["Be", 0.0159, 0.8272, 0.658], ["La", 0.7204, 0.7293, 0.6831], ["La", 0.3557, 0.4211, 0.6937], ["O", 0.2516, 0.4369, 0.8763], ["O", 0.155, 0.1257, 0.7874], ["O", 0.9022, 0.4564, 0.8464], ["Be", 0.1628, 0.4164, 0.7852], ["N", 0.8117, 0.1219, 0.9601], ["O", 0.7029, 0.8411, 0.9599], ["O", 0.1755, 0.6941, 0.6905], ["O", 0.8332, 0.1637, 0.6481], ["Be", 0.3141, 0.4202, 0.7589], ["O", 0.4774, 0.6846, 0.6903], ["O", 0.6246, 0.8183, 0.6467], ["O", 0.5664, 0.2033, 0.8224], ["La", 0.3867, 0.9751, 0.9275], ["Be", 0.3124, 0.9741, 0.6532], ["La", 0.7961, 0.2827, 0.806], ["O", 0.447, 0.7222, 0.7458], ["N", 0.0896, 0.4877, 0.8016], ["O", 0.1061, 0.3947, 0.6927], ["O", 0.8765, 0.6837, 0.648], ["La", 0.6294, 0.1365, 0.6707], ["O", 0.0046, 0.0255, 0.9567], ["O", 0.1641, 0.8243, 0.6449], ["O", 0.8529, 0.7128, 0.9584], ["O", 0.7056, 0.5192, 0.87], ["Be", 0.6671, 0.5859, 0.7947], ["O", 0.5779, 0.6559, 0.786], ["O", 0.0152, 0.811, 0.6965], ["O", 0.3308, 0.6839, 0.6451], ["O", 0.3197, 0.4454, 0.7933], ["O", 0.768, 0.3116, 0.7042], ["La", 0.7049, 0.0023, 0.749], ["Be", 0.4745, 0.7397, 0.6594], ["Be", 0.0834, 0.4275, 0.9522], ["La", 0.6683, 0.5844, 0.9192], ["O", 0.6409, 0.0048, 0.7962], ["O", 0.9877, 0.9521, 0.6475], ["Be", 0.4378, 0.5857, 0.809], ["La", 0.9067, 0.5301, 0.6828], ["La", 0.3075, 0.3915, 0.9282], ["O", 0.2286, 0.7445, 0.8989], ["O", 0.8263, 0.835, 0.9125], ["N", 0.5454, 0.179, 0.9689], ["N", 0.2356, 0.4926, 0.9662], ["O", 0.2957, 0.1724, 0.9579], ["O", 0.1694, 0.9818, 0.9173], ["O", 0.9143, 0.1908, 0.7221], ["O", 0.7588, 0.2475, 0.7569], ["O", 0.0614, 0.5219, 0.6456], ["O", 0.9833, 0.8334, 0.7561], ["Be", 0.8321, 0.2707, 0.7281], ["O", 0.7447, 0.1819, 0.8916], ["O", 0.2469, 0.8676, 0.7327], ["Be", 0.3269, 0.1474, 0.6794], ["La", 0.4159, 0.9681, 0.8058], ["O", 0.3167, 0.9908, 0.6884], ["Be", 0.3777, 0.9386, 0.7131], ["Be", 0.9727, 0.7414, 0.7298], ["O", 0.6828, 0.5158, 0.6947], ["Be", 0.8428, 0.8515, 0.9465], ["N", 0.1664, 0.4017, 0.7496], ["Be", 0.1969, 0.6883, 0.6575], ["Be", 0.6276, 0.0135, 0.8903], ["Be", 0.8695, 0.5462, 0.8719], ["Be", 0.0661, 0.3284, 0.7236], ["O", 0.2075, 0.1705, 0.6968], ["La", 0.156, 0.0411, 0.8691], ["O", 0.5158, 0.485, 0.651], ["O", 0.2158, 0.7622, 0.7915], ["Be", 0.0055, 0.044, 0.7977], ["O", 0.9784, 0.4779, 0.9592], ["La", 0.3971, 0.2758, 0.8052], ["La", 0.024, 0.7699, 0.8143], ["O", 0.5884, 0.9572, 0.9245], ["La", 0.1729, 0.6306, 0.7481], ["La", 0.6149, 0.361, 0.7381], ["La", 0.0306, 0.7028, 0.928], ["Be", 0.9337, 0.0825, 0.8481], ["Be", 0.1546, 0.0525, 0.9442], ["O", 0.1709, 0.6559, 0.8449], ["La", 0.403, 0.6991, 0.8758], ["Be", 0.114, 0.4284, 0.6603], ["O", 0.414, 0.1298, 0.7673], ["N", 0.7204, 0.7958, 0.7344], ["Be", 0.1722, 0.8291, 0.6997], ["O", 0.2177, 0.9499, 0.8312], ["O", 0.6769, 0.9018, 0.8724], ["O", 0.4954, 0.5385, 0.8406], ["La", 0.7567, 0.2815, 0.9374], ["La", 0.9996, 0.1336, 0.6751], ["Be", 0.3588, 0.4058, 0.8595], ["La", 0.568, 0.2509, 0.8709], ["Be", 0.8135, 0.9314, 0.8903], ["O", 0.4766, 0.2725, 0.6884], ["O", 0.6793, 0.3533, 0.6481], ["Be", 0.4751, 0.2698, 0.9516]]}, "structure_after_r2scan": {"lattice_angstrom": [[9.567, 5.524, 0.0], [-9.567, 5.524, 0.0], [0.0, 0.0, 46.213]], "sites_fractional": [["Ga", 0.0045, 0.5008, 0.6061], ["Ga", 0.1639, 0.8318, 0.6038], ["Ga", 0.9969, 0.9932, 0.6074], ["Ga", 0.1667, 0.3333, 0.6061], ["Ga", 0.3324, 0.6682, 0.6054], ["Ga", 0.3292, 0.1629, 0.6068], ["Ga", 0.5001, 0.4976, 0.6106], ["Ga", 0.661, 0.832, 0.6074], ["Ga", 0.4909, 0.9948, 0.6044], ["Ga", 0.6662, 0.3381, 0.6079], ["Ga", 0.8359, 0.6673, 0.6082], ["Ga", 0.8308, 0.1657, 0.608], ["N", 0.1664, 0.6664, 0.5915], ["N", 0.3279, 0.9988, 0.5908], ["N", 0.1621, 0.164, 0.5936], ["N", 0.336, 0.5006, 0.5941], ["N", 0.4985, 0.8326, 0.5915], ["N", 0.4971, 0.3323, 0.594], ["N", 0.6665, 0.6647, 0.595], ["N", 0.8311, 0.9982, 0.5943], ["N", 0.6636, 0.1673, 0.5944], ["N", 0.8361, 0.5009, 0.594], ["N", 0.9973, 0.8311, 0.592], ["N", 0.9978, 0.3315, 0.5931], ["Ga", 0.1668, 0.6666, 0.55], ["Ga", 0.3327, 0.0003, 0.5498], ["Ga", 0.1659, 0.1659, 0.5512], ["Ga", 0.3347, 0.5001, 0.5515], ["Ga", 0.5002, 0.8332, 0.5502], ["Ga", 0.4995, 0.3335, 0.5516], ["Ga", 0.6664, 0.6659, 0.5521], ["Ga", 0.833, 0.9997, 0.5516], ["Ga", 0.6667, 0.1674, 0.5515], ["Ga", 0.8338, 0.5005, 0.5514], ["Ga", 0.9991, 0.833, 0.5504], ["Ga", 0.9995, 0.3329, 0.551], ["N", 0.0, 0.5, 0.5371], ["N", 0.1667, 0.8333, 0.5371], ["N", 0.0, 0.0, 0.5371], ["N", 0.1667, 0.3333, 0.5371], ["N", 0.3333, 0.6667, 0.5371], ["N", 0.3333, 0.1667, 0.5371], ["N", 0.5, 0.5, 0.5371], ["N", 0.6667, 0.8333, 0.5371], ["N", 0.5, 0.0, 0.5371], ["N", 0.6667, 0.3333, 0.5371], ["N", 0.8333, 0.6667, 0.5371], ["N", 0.8333, 0.1667, 0.5371], ["Ga", 0.0, 0.5, 0.4947], ["Ga", 0.1667, 0.8333, 0.4947], ["Ga", 0.0, 0.0, 0.4947], ["Ga", 0.1667, 0.3333, 0.4947], ["Ga", 0.3333, 0.6667, 0.4947], ["Ga", 0.3333, 0.1667, 0.4947], ["Ga", 0.5, 0.5, 0.4947], ["Ga", 0.6667, 0.8333, 0.4947], ["Ga", 0.5, 0.0, 0.4947], ["Ga", 0.6667, 0.3333, 0.4947], ["Ga", 0.8333, 0.6667, 0.4947], ["Ga", 0.8333, 0.1667, 0.4947], ["N", 0.1667, 0.6667, 0.4809], ["N", 0.3333, 1.0, 0.4809], ["N", 0.1667, 0.1667, 0.4809], ["N", 0.3333, 0.5, 0.4809], ["N", 0.5, 0.8333, 0.4809], ["N", 0.5, 0.3333, 0.4809], ["N", 0.6667, 0.6667, 0.4809], ["N", 0.8333, 1.0, 0.4809], ["N", 0.6667, 0.1667, 0.4809], ["N", 0.8333, 0.5, 0.4809], ["N", 0.0, 0.8333, 0.4809], ["N", 1.0, 0.3333, 0.4809], ["Ga", 0.1667, 0.6667, 0.4385], ["Ga", 0.3333, 1.0, 0.4385], ["Ga", 0.1667, 0.1667, 0.4385], ["Ga", 0.3333, 0.5, 0.4385], ["Ga", 0.5, 0.8333, 0.4385], ["Ga", 0.5, 0.3333, 0.4385], ["Ga", 0.6667, 0.6667, 0.4385], ["Ga", 0.8333, 1.0, 0.4385], ["Ga", 0.6667, 0.1667, 0.4385], ["Ga", 0.8333, 0.5, 0.4385], ["Ga", 0.0, 0.8333, 0.4385], ["Ga", 1.0, 0.3333, 0.4385], ["N", 0.0, 0.5, 0.4247], ["N", 0.1667, 0.8333, 0.4247], ["N", 0.0, 0.0, 0.4247], ["N", 0.1667, 0.3333, 0.4247], ["N", 0.3333, 0.6667, 0.4247], ["N", 0.3333, 0.1667, 0.4247], ["N", 0.5, 0.5, 0.4247], ["N", 0.6667, 0.8333, 0.4247], ["N", 0.5, 0.0, 0.4247], ["N", 0.6667, 0.3333, 0.4247], ["N", 0.8333, 0.6667, 0.4247], ["N", 0.8333, 0.1667, 0.4247], ["Ga", 0.0, 0.5, 0.3823], ["Ga", 0.1667, 0.8333, 0.3823], ["Ga", 0.0, 0.0, 0.3823], ["Ga", 0.1667, 0.3333, 0.3823], ["Ga", 0.3333, 0.6667, 0.3823], ["Ga", 0.3333, 0.1667, 0.3823], ["Ga", 0.5, 0.5, 0.3823], ["Ga", 0.6667, 0.8333, 0.3823], ["Ga", 0.5, 0.0, 0.3823], ["Ga", 0.6667, 0.3333, 0.3823], ["Ga", 0.8333, 0.6667, 0.3823], ["Ga", 0.8333, 0.1667, 0.3823], ["N", 0.1667, 0.6667, 0.3685], ["N", 0.3333, 1.0, 0.3685], ["N", 0.1667, 0.1667, 0.3685], ["N", 0.3333, 0.5, 0.3685], ["N", 0.5, 0.8333, 0.3685], ["N", 0.5, 0.3333, 0.3685], ["N", 0.6667, 0.6667, 0.3685], ["N", 0.8333, 1.0, 0.3685], ["N", 0.6667, 0.1667, 0.3685], ["N", 0.8333, 0.5, 0.3685], ["N", 0.0, 0.8333, 0.3685], ["N", 1.0, 0.3333, 0.3685], ["H", 0.3333, 1.0, 0.3464], ["H", 0.1667, 0.1667, 0.3464], ["H", 0.3333, 0.5, 0.3464], ["H", 0.5, 0.8333, 0.3464], ["H", 0.6667, 0.6667, 0.3464], ["H", 0.6667, 0.1667, 0.3464], ["H", 0.8333, 0.5, 0.3464], ["H", 0.0, 0.8333, 0.3464], ["H", 1.0, 0.3333, 0.3464], ["Ga", 0.9952, 0.4973, 0.9999], ["Ga", 0.1775, 0.8336, 0.0003], ["Ga", 0.0025, 0.0071, 0.0008], ["Ga", 0.1815, 0.3571, 0.0004], ["Ga", 0.3222, 0.6463, 0.9965], ["Ga", 0.3307, 0.1689, 0.0004], ["Ga", 0.5061, 0.4948, 0.9995], ["Ga", 0.6672, 0.8343, 0.9995], ["Ga", 0.5072, 0.027, 0.9992], ["Ga", 0.6518, 0.3151, 0.0019], ["Ga", 0.837, 0.6756, 0.9983], ["Ga", 0.835, 0.1612, 0.0007], ["N", 0.1648, 0.6611, 0.0136], ["N", 0.333, 0.0046, 0.0146], ["N", 0.1667, 0.1768, 0.0131], ["N", 0.3513, 0.5069, 0.0166], ["N", 0.4938, 0.8364, 0.0083], ["N", 0.4959, 0.3299, 0.016], ["N", 0.6684, 0.6675, 0.0128], ["N", 0.8346, 0.9954, 0.0153], ["N", 0.6774, 0.1665, 0.0174], ["N", 0.8254, 0.4983, 0.0111], ["N", 0.0081, 0.8391, 0.0125], ["N", 0.0022, 0.3343, 0.0137], ["Ga", 0.167, 0.6657, 0.0558], ["Ga", 0.3335, 0.0009, 0.0564], ["Ga", 0.1669, 0.1688, 0.0559], ["Ga", 0.336, 0.5012, 0.0572], ["Ga", 0.4981, 0.8335, 0.054], ["Ga", 0.4989, 0.3334, 0.0571], ["Ga", 0.6662, 0.6663, 0.0555], ["Ga", 0.8333, 0.9996, 0.0567], ["Ga", 0.668, 0.1662, 0.0579], ["Ga", 0.832, 0.4998, 0.0552], ["Ga", 0.0013, 0.8342, 0.0556], ["Ga", 1.0, 0.333, 0.0559], ["N", 0.0, 0.5, 0.0701], ["N", 0.1667, 0.8333, 0.0701], ["N", 0.0, 0.0, 0.0701], ["N", 0.1667, 0.3333, 0.0701], ["N", 0.3333, 0.6667, 0.0701], ["N", 0.3333, 0.1667, 0.0701], ["N", 0.5, 0.5, 0.0701], ["N", 0.6667, 0.8333, 0.0701], ["N", 0.5, 0.0, 0.0701], ["N", 0.6667, 0.3333, 0.0701], ["N", 0.8333, 0.6667, 0.0701], ["N", 0.8333, 0.1667, 0.0701], ["Ga", 0.0, 0.5, 0.1124], ["Ga", 0.1667, 0.8333, 0.1124], ["Ga", 0.0, 0.0, 0.1124], ["Ga", 0.1667, 0.3333, 0.1124], ["Ga", 0.3333, 0.6667, 0.1124], ["Ga", 0.3333, 0.1667, 0.1124], ["Ga", 0.5, 0.5, 0.1124], ["Ga", 0.6667, 0.8333, 0.1124], ["Ga", 0.5, 0.0, 0.1124], ["Ga", 0.6667, 0.3333, 0.1124], ["Ga", 0.8333, 0.6667, 0.1124], ["Ga", 0.8333, 0.1667, 0.1124], ["N", 0.1667, 0.6667, 0.1263], ["N", 0.3333, 1.0, 0.1263], ["N", 0.1667, 0.1667, 0.1263], ["N", 0.3333, 0.5, 0.1263], ["N", 0.5, 0.8333, 0.1263], ["N", 0.5, 0.3333, 0.1263], ["N", 0.6667, 0.6667, 0.1263], ["N", 0.8333, 1.0, 0.1263], ["N", 0.6667, 0.1667, 0.1263], ["N", 0.8333, 0.5, 0.1263], ["N", 0.0, 0.8333, 0.1263], ["N", 1.0, 0.3333, 0.1263], ["Ga", 0.1667, 0.6667, 0.1686], ["Ga", 0.3333, 1.0, 0.1686], ["Ga", 0.1667, 0.1667, 0.1686], ["Ga", 0.3333, 0.5, 0.1686], ["Ga", 0.5, 0.8333, 0.1686], ["Ga", 0.5, 0.3333, 0.1686], ["Ga", 0.6667, 0.6667, 0.1686], ["Ga", 0.8333, 1.0, 0.1686], ["Ga", 0.6667, 0.1667, 0.1686], ["Ga", 0.8333, 0.5, 0.1686], ["Ga", 0.0, 0.8333, 0.1686], ["Ga", 1.0, 0.3333, 0.1686], ["N", 0.0, 0.5, 0.1825], ["N", 0.1667, 0.8333, 0.1825], ["N", 0.0, 0.0, 0.1825], ["N", 0.1667, 0.3333, 0.1825], ["N", 0.3333, 0.6667, 0.1825], ["N", 0.3333, 0.1667, 0.1825], ["N", 0.5, 0.5, 0.1825], ["N", 0.6667, 0.8333, 0.1825], ["N", 0.5, 0.0, 0.1825], ["N", 0.6667, 0.3333, 0.1825], ["N", 0.8333, 0.6667, 0.1825], ["N", 0.8333, 0.1667, 0.1825], ["Ga", 0.0, 0.5, 0.2248], ["Ga", 0.1667, 0.8333, 0.2248], ["Ga", 0.0, 0.0, 0.2248], ["Ga", 0.1667, 0.3333, 0.2248], ["Ga", 0.3333, 0.6667, 0.2248], ["Ga", 0.3333, 0.1667, 0.2248], ["Ga", 0.5, 0.5, 0.2248], ["Ga", 0.6667, 0.8333, 0.2248], ["Ga", 0.5, 0.0, 0.2248], ["Ga", 0.6667, 0.3333, 0.2248], ["Ga", 0.8333, 0.6667, 0.2248], ["Ga", 0.8333, 0.1667, 0.2248], ["N", 0.1667, 0.6667, 0.2387], ["N", 0.3333, 1.0, 0.2387], ["N", 0.1667, 0.1667, 0.2387], ["N", 0.3333, 0.5, 0.2387], ["N", 0.5, 0.8333, 0.2387], ["N", 0.5, 0.3333, 0.2387], ["N", 0.6667, 0.6667, 0.2387], ["N", 0.8333, 1.0, 0.2387], ["N", 0.6667, 0.1667, 0.2387], ["N", 0.8333, 0.5, 0.2387], ["N", 0.0, 0.8333, 0.2387], ["N", 1.0, 0.3333, 0.2387], ["H", 0.3333, 1.0, 0.2607], ["H", 0.1667, 0.1667, 0.2607], ["H", 0.3333, 0.5, 0.2607], ["H", 0.5, 0.8333, 0.2607], ["H", 0.6667, 0.6667, 0.2607], ["H", 0.6667, 0.1667, 0.2607], ["H", 0.8333, 0.5, 0.2607], ["H", 0.0, 0.8333, 0.2607], ["H", 1.0, 0.3333, 0.2607], ["Be", 0.4753, 0.7875, 0.7148], ["La", 0.2093, 0.0762, 0.7429], ["Be", 0.2327, 0.6667, 0.8128], ["O", 0.4809, 0.0085, 0.8787], ["O", 0.4823, 0.6065, 0.9089], ["O", 0.3957, 0.3829, 0.7416], ["O", 0.4483, 0.978, 0.6429], ["O", 0.9979, 0.7285, 0.8716], ["O", 0.9667, 0.9909, 0.8287], ["O", 0.3993, 0.7175, 0.82], ["N", 0.3492, 0.2708, 0.8589], ["O", 0.1588, 0.3387, 0.646], ["O", 0.9067, 0.1967, 0.8341], ["Be", 0.5696, 0.7159, 0.7539], ["Be", 0.5826, 0.407, 0.668], ["Be", 0.1372, 0.7292, 0.8714], ["Be", 0.6506, 0.5855, 0.8447], ["O", 0.7582, 0.6812, 0.8208], ["O", 0.9421, 0.6027, 0.7332], ["O", 0.9564, 0.0864, 0.8798], ["La", 0.9836, 0.3273, 0.878], ["O", 0.8647, 0.499, 0.9053], ["Be", 0.0411, 0.533, 0.8318], ["La", 0.6975, 0.8737, 0.8206], ["Be", 0.6987, 0.9803, 0.9479], ["O", 0.5136, 0.948, 0.7103], ["O", 0.219, 0.8353, 0.9616], ["O", 0.8651, 0.9781, 0.7784], ["Be", 0.8522, 0.8671, 0.7552], ["O", 0.0525, 0.2983, 0.931], ["O", 0.5152, 0.2801, 0.9192], ["O", 0.5175, 0.4449, 0.9603], ["O", 0.6348, 0.4585, 0.7849], ["O", 0.306, 0.1164, 0.6449], ["Be", 0.9633, 0.1552, 0.948], ["Be", 0.0114, 0.8318, 0.6578], ["La", 0.7176, 0.7359, 0.6832], ["La", 0.3516, 0.4266, 0.6932], ["O", 0.2508, 0.453, 0.876], ["O", 0.1529, 0.1356, 0.7863], ["O", 0.8992, 0.4661, 0.848], ["Be", 0.1572, 0.4283, 0.7856], ["N", 0.8196, 0.1329, 0.9604], ["O", 0.7063, 0.8513, 0.9601], ["O", 0.1708, 0.6992, 0.6906], ["O", 0.8264, 0.166, 0.648], ["Be", 0.3024, 0.4219, 0.7589], ["O", 0.4737, 0.6923, 0.6906], ["O", 0.6199, 0.8176, 0.6463], ["O", 0.5642, 0.2162, 0.8229], ["La", 0.3926, 0.992, 0.9272], ["Be", 0.3084, 0.9755, 0.6529], ["La", 0.795, 0.2927, 0.806], ["O", 0.4446, 0.7373, 0.7461], ["N", 0.0852, 0.5011, 0.8021], ["O", 0.101, 0.3995, 0.6928], ["O", 0.8728, 0.6882, 0.6479], ["La", 0.6222, 0.1456, 0.6706], ["O", 0.0077, 0.0334, 0.9574], ["O", 0.1603, 0.827, 0.6448], ["O", 0.8585, 0.7256, 0.9584], ["O", 0.7042, 0.5363, 0.8698], ["Be", 0.6625, 0.6, 0.7943], ["O", 0.5736, 0.6704, 0.7861], ["O", 0.0106, 0.8165, 0.6962], ["O", 0.3255, 0.6841, 0.6453], ["O", 0.3148, 0.457, 0.7932], ["O", 0.7631, 0.3185, 0.704], ["La", 0.6997, 0.0131, 0.7493], ["Be", 0.4706, 0.7439, 0.6595], ["Be", 0.0876, 0.4294, 0.9518], ["La", 0.676, 0.6043, 0.9191], ["O", 0.6419, 0.0205, 0.7968], ["O", 0.9852, 0.9571, 0.6476], ["Be", 0.4332, 0.5984, 0.8085], ["La", 0.9033, 0.5381, 0.6831], ["La", 0.3132, 0.3973, 0.9261], ["O", 0.2287, 0.752, 0.8985], ["O", 0.83, 0.8533, 0.9128], ["N", 0.549, 0.1855, 0.9694], ["N", 0.2394, 0.4935, 0.9661], ["O", 0.2982, 0.1773, 0.9591], ["O", 0.1692, 0.9887, 0.9182], ["O", 0.9079, 0.1968, 0.7217], ["O", 0.7579, 0.2592, 0.757], ["O", 0.056, 0.5251, 0.6458], ["O", 0.9806, 0.8461, 0.7556], ["Be", 0.8282, 0.2791, 0.7279], ["O", 0.7486, 0.1942, 0.8902], ["O", 0.243, 0.876, 0.7324], ["Be", 0.3222, 0.1515, 0.6788], ["La", 0.414, 0.9792, 0.8058], ["O", 0.3101, 0.9941, 0.6879], ["Be", 0.3737, 0.9459, 0.7128], ["Be", 0.9692, 0.7517, 0.7299], ["O", 0.6735, 0.5208, 0.6949], ["Be", 0.8493, 0.866, 0.9468], ["N", 0.156, 0.4082, 0.7502], ["Be", 0.1926, 0.6919, 0.6576], ["Be", 0.6297, 0.0263, 0.89], ["Be", 0.8664, 0.5605, 0.8729], ["Be", 0.0599, 0.3345, 0.7237], ["O", 0.2031, 0.1755, 0.6956], ["La", 0.1564, 0.0479, 0.87], ["O", 0.5093, 0.4867, 0.6507], ["O", 0.213, 0.7747, 0.7913], ["Be", 0.0034, 0.0541, 0.7966], ["O", 0.9835, 0.4809, 0.959], ["La", 0.3923, 0.2854, 0.8054], ["La", 0.0228, 0.7867, 0.8135], ["O", 0.5984, 0.9779, 0.9249], ["La", 0.1676, 0.6392, 0.7483], ["La", 0.6109, 0.3689, 0.7386], ["La", 0.0367, 0.7103, 0.9287], ["Be", 0.9414, 0.0937, 0.8467], ["Be", 0.1574, 0.06, 0.9452], ["O", 0.167, 0.6689, 0.8447], ["La", 0.4016, 0.7116, 0.875], ["Be", 0.11, 0.4331, 0.6605], ["O", 0.415, 0.1408, 0.767], ["N", 0.7156, 0.8056, 0.7343], ["Be", 0.1683, 0.8354, 0.6996], ["O", 0.2188, 0.9653, 0.8308], ["O", 0.6778, 0.915, 0.8725], ["O", 0.492, 0.5502, 0.8401], ["La", 0.757, 0.2854, 0.9366], ["La", 0.9948, 0.1402, 0.6749], ["Be", 0.3579, 0.4206, 0.8592], ["La", 0.5737, 0.2689, 0.8709], ["Be", 0.8157, 0.9463, 0.8899], ["O", 0.4722, 0.2751, 0.6882], ["O", 0.676, 0.3612, 0.6479], ["Be", 0.4763, 0.2747, 0.9521]]}, "definitions": "The barrier for holes is the channel's valence edge less the insulator's, and that for electrons is the insulator's conduction edge less the channel's. By our own rule, the glass's valence edge passes over one filled level for every 20 anions, which in oxides usually puts it 0.2 to 0.7 eV under the highest, and with nitrogen can put it further. Its conduction edge passes over up to as many empty levels that are spread over fewer than ten atoms.", "run_times": ["r²SCAN and HSE06 on the channel's crystal (4 atoms): 11 s on 16 vCPUs (Intel Xeon).", "melt, quench and vibrations of the glass with PET-MAD, 6 runs (118 atoms): 1,017 to 1,913 s each on 4 vCPUs (AMD EPYC, Intel Xeon).", "r²SCAN relaxation of the glass in the DFT code, 6 runs (118 atoms): 192 to 790 s each on 16 vCPUs (AMD EPYC, Intel Xeon).", "levels of the glass in the DFT code, once with HSE06 and twice with dielectric-dependent PBE0, 6 runs (118 atoms): 216 to 395 s each on 16 vCPUs (AMD EPYC, Intel Xeon).", "melt and quench of the insulator on the channel with PET-MAD, 10 runs (301 atoms): 750 to 2,170 s each on 16 vCPUs (AMD EPYC, Intel Xeon).", "r²SCAN relaxation of the stack in the DFT code, 10 runs (391 atoms): 477 to 1,384 s each on 16 vCPUs (AMD EPYC, Intel Xeon)."]}